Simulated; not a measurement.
{"formula": "Ta4BC2", "space_group": "Cmcm", "property": "plasma frequency and Fermi velocity", "method": {"name": "r²SCAN", "program": "The DFT code and BoltzTraP2 26.3.1", "known_error": "In our tests on 28 metals, its plasma frequencies missed the measured ones by 13% in the median and were mostly too high, most of all in the magnets Fe and FeSn, at 1.7 and 2.6 times the measured."}, "notes": ["BoltzTraP2 interpolated the bands from 574 irreducible k-points. The sums over the Fermi surface are at 300 K, without spin–orbit coupling. The plasma frequency is Drude's, unscreened. All electrons are taken to have one mean free path λ, which isn't calculated. Correlations that make electrons heavier are left out."], "structure": {"cell": {"a": 3.19, "b": 10.175, "c": 10.703}, "sites": [["Ta", "4a", 0, 0, 0], ["Ta", "4c", 0, 0.4427, 0.25], ["Ta", "8f", 0, 0.2752, 0.6171], ["B", "4c", 0, 0.1024, 0.25], ["C", "8f", 0, 0.3611, 0.0649]], "relaxed_in": "r²SCAN", "starting_structure": "a calculated one from the Alexandria database"}, "values": {"plasma_frequency_eV": 3.4, "rms_fermi_velocity_1e5_m_per_s": 4.1, "resistivity_times_mean_free_path_1e-16_ohm_m2": 18.7, "lowest_plasma_frequency_eV": 2.92, "highest_plasma_frequency_eV": 3.92, "resistivity_times_mean_free_path_along_best_axis_1e-16_ohm_m2": 15.9, "resistivity_times_mean_free_path_along_worst_axis_1e-16_ohm_m2": 24.0}, "ground_state": {"method": "r²SCAN", "program": "dft", "energy_above_hull_meV_per_atom": 74, "magnetic_order": "none"}, "notes_on_the_results": {"notes": ["The plasma frequency is 3.92 eV along a, 3.29 along b and 2.92 along c, with a root mean square of 3.40. On their own k-mesh, these sums have 0.33 states per eV and atom at the Fermi level.", "The resistivity times λ is 15.9 × 10⁻¹⁶ Ω m² along a, 18.0 along b and 24.0 along c, with a harmonic mean of 18.7."]}, "run_times": {"this_property": ["r²SCAN single point with band energies, 5 runs (14 atoms, 288 k-points): from 6 s (bands at 96 k-points) to 16 s (bands at 320 k-points) on 16 vCPUs (AMD EPYC), summing to 66 s.", "BoltzTraP2, band interpolation and Boltzmann transport, 3 runs (14 atoms, 6 bands): from 3 s (96 irreducible k-points) to 4 s (574 irreducible k-points) on 4 vCPUs (Intel Xeon), summing to 11 s.", "Together these used 18 vCPU-minutes."]}}